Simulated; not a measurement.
{"formula": "Y8GeSe3S3", "space_group": "R-3m", "property": "Bader charges", "method": {"name": "r²SCAN, with Bader's analysis of the density", "program": "our DFT code", "known_error": "In our tests on over 100 crystals, our DFT code's and VASP's mean charges of an element differed by 0.01 e in the median, and by about 0.3 e at most, in perchlorates, where our DFT code's match a calculation with all the electrons."}, "notes": ["Sites are numbered by element in the order of the structure's list, and are given only where an element's atoms differ by 0.05 e or more.", "A Bader charge is not an oxidation state: in a salt it's usually smaller, and in an alloy it also counts how the atoms share the space.", "Our own script averages the atoms' charges, and gives any maximum of the density on a bond between two like atoms of a non-metal or metalloid to those atoms.", "Electrons between the atoms, as in an electride, count as an atom's unless the density has a maximum there."], "structure": {"cell": {"a": 7.961, "c": 19.763}, "sites": [["Y", "6c", 0, 0, 0.2575], ["Y", "18h", 0.1642, 0.8358, 0.5878], ["Ge", "3a", 0, 0, 0], ["Se", "9d", 0.5, 0, 0.5], ["S", "9e", 0.5, 0, 0]], "relaxed_in": "r²SCAN", "starting_structure": "a calculated one from the Alexandria database"}, "values": {"mean_charges_e": {"Y": 1.55, "Ge": -2.13, "Se": -1.63, "S": -1.8}, "charges_of_unlike_sites_e": {"Y1": 1.75, "Y2": 1.48}, "mean_basin_volumes_Å3": {"Y": 18.7, "Ge": 32.4, "Se": 32.1, "S": 27.8}}, "ground_state": {"method": "r²SCAN", "program": "our DFT code", "energy_above_hull_meV_per_atom": 16, "magnetic_order": "none"}, "run_times": {"this_property": ["Our DFT code, r²SCAN single point with Bader charges (15 atoms, 320 k-points): 21 s on 16 vCPUs (AMD EPYC)."]}}